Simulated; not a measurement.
{"step": "CHNH* → CH* + NH*", "face": "TaSi₂(10-12)", "about": "Part of a network of reactions for the thermal atomic layer deposition of TaSi2 on itself. The slab was cut from the crystal at rev-vdW-DF2's lattice (a = 4.800, c = 6.586 Å), and is 7.6 Å thick, with its lowest 52% of atoms held and Si outermost. In rev-vdW-DF2 it had the lowest surface energy of 24 endings of 6 low-index faces that aren't polar, each in its smallest cell, at chemical potentials midway between those of the film's equilibria with its two neighbouring solids. In rev-vdW-DF2's tests of this slab with Cl, CO and an adatom, a finer k-mesh than the energies' moved an energy of adsorption by up to 0.009 eV (0.6%), a wider cell (where the site was the same) by 0.01 eV (0.7%), and more held layers by 0.06 eV (3.8%), where the percentages are of those energies' mean size.", "method": "Plane-wave PAW DFT in our DFT code. rev-vdW-DF2 made the structures and vibrations, from starts that learned potentials proposed, and r²SCAN+rVV10, optB88-vdW and RPBE are single points on those structures. optB88-vdW is close kin to rev-vdW-DF2, so their agreement shows little, and RPBE has no dispersion, so it binds large fragments too weakly. A star marks what is adsorbed. Each fragment is alone in its cell on a clean face, where a film that grows is crowded and rough. Energies are electronic, with no zero-point energy unless they say so. The slab is Ta27Si60, with its lowest 45 atoms held, in a cell of 1.53 nm² by 22.5 Å, with a dipole correction. Its k-mesh is 2×2 shifted for structures and 3×3 shifted for energies, which are extrapolated from a Gaussian smearing of 0.2 eV. Each energy had a search for lower electronic states. rev-vdW-DF2's also tested for a magnet, and the other methods have spin only where it found one. Wavenumbers are with the slab held still, so by the reduced mass the stretch of a bond to one of its atoms is too low, by up to about half where that atom is much the lighter. Reactants and products are each at their lowest found, and apart, from runs that aren't among those timed here. Atoms count as bonded within 1.22 times the sum of their covalent radii plus 0.1 Å, and hollows of different stacking aren't told apart.", "search": "The learned potential PET-MAD began 18 scans and 40 guesses with the bonds half made, and refined the lowest, which it also tried at 24 other places. Another learned potential climbed from 32 copies of the lowest tops. DFT tried 4 of the lowest paths, and a lower one may exist. Moves between sites and conformers are taken to be faster than the step. One calculator jumped between all these structures, which is the likely cause of any warning on its trajectory's energy.", "known_errors": ["Against 15 barriers of small molecules on Ru, Rh, Ir and NiAl, derived from measurements (three are those of functionals that match molecular beams, one of them RPBE), the mean absolute error was 0.41 eV (46% of the mean size) in rev-vdW-DF2, 0.50 (55%) in r²SCAN+rVV10, 0.35 (39%) in optB88-vdW and 0.16 (18%) in RPBE. On average rev-vdW-DF2 put the 7 from the gas 0.56 eV (77%) too low, the 5 splittings on the surface 0.29 eV (31%) too low and the 3 recombinations 0.28 eV (22%) too high. In rev-vdW-DF2, 29 differences between them of over 0.2 eV (0.87 on average) were 58% off, and 86% had the right sign. So rev-vdW-DF2 missed our pass mark (0.2 eV and 25%, with differences under 50% off and 85% right in sign). RPBE met it. Trends between faces are barely tested. No measured case had a halogen, a precursor or a large ligand, or was on Mo or a silicide.", "A random 162 steps were searched again on PET-MAD alone, about three times as hard and from another seed. In rev-vdW-DF2 its top was over 0.1 eV lower (about 14% of a typical barrier) in 24, and that much higher in 11. Only 10 of the lower ones were converged saddles that lead to the products, and those were at most 0.5 eV lower.", "As a test of the program alone, VASP made r²SCAN+rVV10 single points on the same structures for 1099 steps of smaller fragments without spin. Its barriers differed from our DFT code's by a mean 0.004 eV (0.6% of their mean size), and by at most 0.03."], "outcome": "The top is a saddle that was converged on DFT's forces, with a negative curvature along its mode. DFT relaxations from its two sides gave the structures before and after it. Those could stop at 0.05 eV/Å, so either may be a shelf and no true minimum.", "top_above_the_reactants_eV": {"rev-vdW-DF2": 0.56, "r²SCAN+rVV10": 0.59, "optB88-vdW": 0.51, "RPBE": 0.56, "range": "0.08 eV, 14% of their mean size (0.08 eV without RPBE)"}, "reaction_energy_eV": {"rev-vdW-DF2": -1.24, "r²SCAN+rVV10": -1.35, "optB88-vdW": -1.36, "RPBE": -1.2, "range": "0.16 eV, 12% of their mean size (0.12 eV without RPBE)", "signs": "agree"}, "rates": {"about": "By transition-state theory, at kT/h over the highest in free energy of the top and the two sides, with no tunnelling, diffusion or count of equivalent paths. Where two fragments meet, a constant is per site, and is to be multiplied by both coverages. The adsorbate's atoms vibrate harmonically on a rigid slab, with imaginary modes and those under 50 cm⁻¹ raised to that, which understates the entropy of what is loosely bound.", "°C": [200, 300, 400], "forward": {"rev-vdW-DF2_zero_point_change_to_the_top_eV": -0.08, "rev-vdW-DF2_prefactor_over_the_top_at_300_°C_per_s": "1.2e+13", "log10_rate_constant_per_s": {"rev-vdW-DF2": [7.8, 8.8, 9.5], "r²SCAN+rVV10": [7.6, 8.6, 9.3], "optB88-vdW": [8.5, 9.3, 9.9], "RPBE": [7.9, 8.8, 9.5], "range": [0.9, 0.7, 0.6], "range_without_RPBE": [0.9, 0.7, 0.6]}}, "backward": {"rev-vdW-DF2_zero_point_change_to_the_top_eV": -0.03, "rev-vdW-DF2_prefactor_over_the_top_at_300_°C_per_s": "9.9e+12", "log10_rate_constant_per_s": {"rev-vdW-DF2": [-5.9, -2.6, -0.3], "r²SCAN+rVV10": [-7.4, -3.8, -1.3], "optB88-vdW": [-6.6, -3.1, -0.7], "RPBE": [-5.5, -2.3, 0.0], "range": [1.9, 1.5, 1.3], "range_without_RPBE": [1.5, 1.2, 1.0]}}}, "in_rev-vdW-DF2": {"apart": {"CHNH*": "C to 1 Si and 1 Ta; N to 1 Si and 1 Ta", "CH*": "C to 2 Si and 1 Ta", "NH*": "N to 1 Si and 2 Ta"}, "along_the_path": {"before": {"eV_against_the_top_on_the_structures_mesh": -0.56, "parting_C1–N3_Å": 1.5, "bonded": "C to 1 Si and 1 Ta; N to 1 Si and 1 Ta"}, "top": {"eV_against_the_top_on_the_structures_mesh": 0.0, "parting_C1–N3_Å": 2.08, "bonded": "C to 1 Si and 1 Ta; N to 1 Si and 1 Ta"}, "after": {"eV_against_the_top_on_the_structures_mesh": -1.35, "parting_C1–N3_Å": 3.45, "bonded": "C to 2 Si and 1 Ta; N to 1 Si and 1 Ta"}}, "at_the_top": {"bonds_to_the_slab_Å": {"C1–Si(s)": [1.87], "C1–Ta(s)": [2.19], "N3–Si(s)": [1.77], "N3–Ta(s)": [2.19]}, "own_bonds_Å": {"C1–H2": 1.1, "N3–H4": 1.02}, "bader_charge_e": -2.08, "bader_charges_e": {"C1": -1.05, "H2": 0.06, "N3": -1.47, "H4": 0.38}, "work_function_eV": {"clean": 4.94, "with_it": 4.65}, "d_band_centre_of_the_bonded_atoms_when_clean_eV": 0.59, "largest_move_of_a_slab_atom_Å": 0.35, "wavenumbers_cm-1": "457i 241 394 475 549 621 709 756 838 907 3039 3393", "structure_Å": "C1 0.00 0.00 0.23; H2 -0.20 -0.05 1.30; N3 1.94 -0.68 0.49; H4 2.03 -0.90 1.48; Ta(s) -0.82 -0.99 -1.55; Si(s) 0.15 1.65 -0.64; Ta(s) 2.13 -2.15 -1.13; Si(s) 3.01 0.43 -0.38"}}, "notes_on_the_results": {"doubts": ["NH* moves an atom of the slab by 0.77 Å, so it doesn't simply lie on the face as that was cut."]}, "run_times": ["a search for a fragment's poses with the learned potential PET-MAD (91 atoms): 152 s on 16 vCPUs (AMD EPYC).", "a search for a step's saddles with the learned potential PET-MAD (91 atoms): 504 s on 16 vCPUs (AMD EPYC).", "rev-vdW-DF2 search for a saddle and its ends in our DFT code, with the learned potential PET-MAD choosing the steps, 2 runs (91 atoms): 504 to 1,125 s each on 16 vCPUs (AMD EPYC).", "rev-vdW-DF2 relaxation of a slab in our DFT code (87 atoms): 36 s on 16 vCPUs (AMD EPYC).", "rev-vdW-DF2 single point on a slab in our DFT code, with a search for lower electronic states, 3 runs (87 to 91 atoms): 24 to 291 s each on 16 vCPUs (AMD EPYC).", "r²SCAN+rVV10 single point on a slab in our DFT code, with a search for lower electronic states, 2 runs (87 to 91 atoms): 109 to 161 s each on 16 vCPUs (AMD EPYC).", "optB88-vdW single point on a slab in our DFT code, with a search for lower electronic states, 2 runs (87 to 91 atoms): 45 to 69 s each on 16 vCPUs (AMD EPYC).", "RPBE single point on a slab in our DFT code, with a search for lower electronic states, 2 runs (87 to 91 atoms): 39 to 54 s each on 16 vCPUs (AMD EPYC).", "searches for saddles and their ends with a learned potential, and not DFT (91 atoms): 18 s on one shared H100.", "rev-vdW-DF2 force constants of an adsorbate by finite differences in our DFT code (91 atoms): 1,509 s on 16 vCPUs (Intel Xeon)."]}